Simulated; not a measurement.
{"formula": "Sn3O4", "space_group": "P4_2/mbc", "property": "self-trapping of a carrier as a small polaron", "of": {"carrier": "electron"}, "method": {"name": "r²SCAN supercell at one k-point, searched from several distortions in PBEsol, with the carrier's self-interaction avoided by taking its energy from an orbital of the distorted, neutral cell and its forces from a run with a twentieth of it, and corrected for the cell's size", "program": "VASP 6.6.1, with our DFT code for the permittivities, and pydefect 0.10.1 for the correction", "known_error": "In 34 cases in oxides and halides, of which only three were free holes, it agreed with measurement on whether a carrier traps itself."}, "notes": ["A starting distortion around a single atom was calculated for Sn, and for no other element.", "The values leave out spin–orbit coupling.", "The remaining notes are on the crystal's structure and ground state.", "The gap in r²SCAN is typically 20 to 30% too narrow, by our tests."], "values": {"trapping_energy_eV": 0.0}, "structure": {"cell": {"a": 8.679, "c": 6.221}, "sites": [["Sn", "4d", 0, 0.5, 0.25], ["Sn", "8h", 0.1482, 0.1657, 0], ["O", "8g", 0.3314, 0.8314, 0.25], ["O", "8h", 0.1002, 0.6245, 0]], "relaxed_in": "r²SCAN", "starting_structure": "a guess, made by putting other elements into another crystal's structure, and relaxing or resizing it with learned potentials"}, "ground_state": {"method": "r²SCAN", "program": "our DFT code", "energy_above_hull_meV_per_atom": 38, "magnetic_order": "none"}, "notes_on_the_results": {"notes": ["The supercell has 56 atoms, and its images lie 10.7 Å apart. In that cell, at one mean-value k-point, away from Γ, VASP relaxed five starting distortions with PBEsol, and then with r²SCAN the lowest that stayed localised and the likeliest that didn't. In r²SCAN, at that k-point, the undistorted cell's lowest empty orbital is 69% on Sn and 31% on O, counting only what lies within spheres about the atoms, which would miss much of it if it is s-like. The electron's level is the energy of the lowest empty orbital of the distorted, neutral cell.", "A localised electron is only metastable, and costs 0.32 eV more than a free one at the conduction-band bottom. So the trapping energy is given as 0. Its level lies 0.68 eV below that edge, and the distortion costs 1.00 eV.", "34% of its orbital is on one Sn, with 44% in all on six O nearby. The Sn's 6 bonds to O, of 2.08 Å, lengthen by 0.13 Å.", "These energies already include pydefect's correction for the cell's small size, mostly for the ions' polarisation beyond it. It lowers the electron's energy by 0.23 eV and deepens its level by 0.46 eV, but those parts depend on the supercell, and only the totals belong to the crystal. The correction uses a high-frequency permittivity of 5.1 to 5.2 by axis, and a static permittivity of 11.0 to 14.0 by axis.", "The remaining notes are on the crystal's structure and ground state.", "The crystal's relaxation began in space group Pbam with 28 atoms in the primitive cell, and ended within 0.03 Å of the higher symmetry of space group P4_2/mbc."]}, "run_times": {"this_property": ["Our DFT code, r²SCAN single point (28 atoms, 24 k-points): 21 s on 4 vCPUs (Intel Xeon).", "Our DFT code, r²SCAN single point (28 atoms, 72 k-points): 9 s on 16 vCPUs (Intel Xeon).", "Our DFT code, r²SCAN DFPT Γ-point phonons, permittivity and Born charges with their ground state (28 atoms, 45 k-points, further k-points of its own for the field's response): 3.1 min on 16 vCPUs (Intel Xeon).", "pydefect, finite-size charge corrections, 2 runs: 2 to 4 s each on 4 vCPUs (AMD EPYC)."]}}